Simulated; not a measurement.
{"formula": "Sr4Bi2O", "space_group": "I4/mmm", "property": "point defect", "of": {"defect": "Bi vacancy"}, "method": {"name": "HSE06 supercell at one k-point, with the atoms held where r²SCAN+rVV10 left them after a search in PBEsol, and corrected for its size", "program": "VASP 6.6.1, with our DFT code for the band gap and the permittivities, and pydefect 0.10.1 for the correction", "known_error": "Seven anion vacancies' levels were 0.5 eV from measured ones on average."}, "notes": ["A shallow level's depth isn't the hybrid's own, since the model takes its mass and permittivity from the study in r²SCAN.", "The remaining notes are on the crystal's structure and ground state.", "Without spin–orbit coupling, the gap in r²SCAN+rVV10 of a compound of Pb, Bi or Po can be far wider than the real one, as it is in PbTe and Bi₂Te₃.", "With spin–orbit coupling a gap in r²SCAN+rVV10 is usually too narrow, so it needn't be nearer the real one than the gap without."], "caution": "Some of these results are doubtful; see the notes after them.", "values": {"host_band_gap_eV": 1.42, "stable_charges": [2, 1, 0], "transition_levels": [{"charges": "+2/+1", "above_valence_band_eV": 0.48, "below_conduction_band_eV": 0.94}, {"charges": "+1/0", "above_valence_band_eV": 1.42, "below_conduction_band_eV": 0.0, "kind": "shallow donor"}]}, "structure": {"cell": {"a": 5, "c": 17.445}, "sites": [["Sr", "4c", 0, 0.5, 0], ["Sr", "4e", 0, 0, 0.1668], ["Bi", "4e", 0, 0, 0.361], ["O", "2a", 0, 0, 0]], "relaxed_in": "r²SCAN+rVV10", "starting_structure": "a calculated one from the Open Quantum Materials Database"}, "ground_state": {"method": "r²SCAN+rVV10", "program": "our DFT code", "energy_above_hull_meV_per_atom": 0, "magnetic_order": "none"}, "notes_on_the_results": {"notes": ["By its imaginary polar vibration the perfect crystal would distort at 0 K, and these numbers are for the undistorted form.", "Charges from +3 to −1 were calculated, in a supercell of 56 atoms whose images lie 10.0 Å apart. There, at one mean-value k-point, away from Γ, VASP relaxed twelve defect structures with PBEsol, and then, with r²SCAN+rVV10, the best at each charge that the defect held. A relaxation stops, often at its first step in the second functional, once it is predicted to gain under 4 meV more in the first or 8 meV in the second, and that gain is counted. One that runs out of steps may have up to 50 meV left. The size correction (after Kumagai and Oba) uses a static permittivity taken as 18 to over 200 by axis. In our DFT code's perturbation theory with r²SCAN a polar vibration is imaginary, at 34i cm⁻¹, so the crystal has no static permittivity of its own, and that vibration is taken as real and very soft.", "VASP then ran HSE06 on five of the defect's structures and on the perfect cell, with the atoms held. Those are the states that were stable in r²SCAN or might become so, and the hybrid hasn't tested any other charge. The valence-band top is the perfect cell's highest level, moved by r²SCAN's step from its k-point to the true top, and the gap of 1.4 eV is HSE06's by our DFT code. These values leave out spin–orbit coupling, which narrows the ground state's gap by 0.51 eV.", "As the Fermi level rises through the gap, the defect's charge goes from +2 to +1, then 0. (+2/+1) lies 0.48 eV above the valence-band top and 0.94 eV below the conduction-band bottom. (+1/0) is shallow: no deeper state of its electron was found, and a hydrogen-like model with a calculated band mass of 0.25 free-electron masses binds it by under 0.01 eV. No negative state was found to be stable in the gap (though the crossing (+1/−1) lies only 0.29 eV inside the conduction band).", "Counting from the valence-band top, the study from r²SCAN+rVV10's energies, in the same gap, has (+2/+1) at 0.48 eV; (+1/0) shallow, under 0.01 eV from the conduction-band bottom by a hydrogen-like model.", "At a charge of +2, with one unpaired electron, its 9 nearest Sr (at first 3.39 to 3.57 Å away) move about 0.1 Å outwards. At a charge of +1, its 9 nearest Sr (at first 3.39 to 3.57 Å away) move by up to 0.1 Å outwards and 0.4 Å inwards."]}, "run_times": {"this_property": ["Our DFT code, r²SCAN single point, 2 runs (7 atoms): 9 s (75 k-points) and 10 s (243 k-points) on 4 vCPUs (AMD EPYC).", "Our DFT code, r²SCAN single point with band energies, 4 runs (7 atoms, 75 k-points): from 5 s (bands at 6 k-points) to 10 s (bands at 50 k-points) on 4 vCPUs (AMD EPYC), summing to 28 s.", "Our DFT code, HSE06 single point (7 atoms, 64 k-points): 39 s on 16 vCPUs (Intel Xeon).", "Our DFT code, r²SCAN single point with band energies (7 atoms, 147 k-points, bands at 4 k-points): 8 s on 4 vCPUs (Intel Xeon).", "Our DFT code, r²SCAN DFPT Γ-point phonons, permittivity and Born charges with their ground state (7 atoms, 100 k-points, further k-points of its own for the field's response): 56 s on 16 vCPUs (Intel Xeon).", "Our DFT code, r²SCAN DFPT Γ-point phonons with their ground state (7 atoms, 392 k-points): 22 s on 16 vCPUs (AMD EPYC).", "pydefect, finite-size charge corrections, 17 runs: 2 to 4 s each on 4 vCPUs, summing to 39 s.", "Its runs, timed or not, include those on the perfect crystal, and the semilocal search for the defect's structures."]}}